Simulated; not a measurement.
{"formula": "C19H12ClN5O2S", "space_group": "P-1", "property": "orbital make-up of the electronic states", "method": {"name": "r²SCAN+rVV10, with Löwdin's projections of the states", "program": "our DFT code", "known_error": "In our tests on 61 crystals, our DFT code and VASP agreed within 0.05 eV on a centre and 1 point on a share nine times in ten, but another choice of orbitals often changes a share by 10 to 60% of itself, and typically moves a centre by 0.1 eV, or by 0.3 for an early metal's d and 0.7 for a metal's p."}, "notes": ["Our DFT code projects the states on free atoms' orbitals, made orthogonal by Löwdin's method, and our own script averages over energy, so counts and shares are approximate.", "A shell's centre is the mean energy of the middle 80% of its filled states, over all its element's atoms, and its marks are the means around their 10% and 90% points. Its count includes its share of the bonds, so a formally empty shell has one too.", "Energies are from the valence-band top, and states are counted down to −12 eV. A shell may have gaps between its marks, so its centre is a mean and needn't be a level. Weight in a distant band can pull a mark far out, and the centre too.", "The shares of the highest filled and the lowest empty state are means over any states that are degenerate with them. Those within 0.3 eV can differ, since a flatter band nearby can outweigh that state.", "The rest of the states lies in shells that aren't named, such as most elements' outer s, or in no orbital, as between the atoms."], "caution": "Some of these results are doubtful; see the notes after them.", "values": {"filled_shells": {"C 2p": {"electrons_per_atom": 2.6, "centre_eV": -5.63, "lower_mark_eV": -10.0, "upper_mark_eV": -1.5}, "H 1s": {"electrons_per_atom": 0.7, "centre_eV": -6.58, "lower_mark_eV": -10.3, "upper_mark_eV": -3.5}, "O 2p": {"electrons_per_atom": 4.2, "centre_eV": -5.6, "lower_mark_eV": -9.7, "upper_mark_eV": -2.0}, "N 2p": {"electrons_per_atom": 3.3, "centre_eV": -4.44, "lower_mark_eV": -9.8, "upper_mark_eV": -1.7}, "S 3p": {"electrons_per_atom": 3.7, "centre_eV": -4.08, "lower_mark_eV": -7.6, "upper_mark_eV": -1.7}, "Cl 3p": {"electrons_per_atom": 5.0, "centre_eV": -3.8, "lower_mark_eV": -7.1, "upper_mark_eV": -2.1}}, "shares_within_0.3_eV_of_the_valence_band_top_percent": {"C 2p": 66, "N 2p": 14, "O 2p": 12, "S 3p": 4, "H 1s": 2, "Cl 3p": 1, "the rest": 1}, "shares_within_0.3_eV_of_the_conduction_band_bottom_percent": {"C 2p": 70, "N 2p": 15, "S 3p": 9, "O 2p": 3, "the rest": 3}, "shares_of_the_highest_filled_state_percent": {"C 2p": 63, "N 2p": 14, "O 2p": 14, "S 3p": 5, "H 1s": 2, "Cl 3p": 1, "the rest": 1}, "shares_of_the_lowest_empty_state_percent": {"C 2p": 71, "N 2p": 14, "S 3p": 8, "O 2p": 3, "the rest": 4}}, "structure": {"cell": {"a": 7.647, "b": 8.501, "c": 13.959, "alpha": 96.68, "beta": 90.83, "gamma": 112.25}, "sites": [["C", "2i", 0.0224, 0.0101, 0.2944], ["C", "2i", 0.0492, 0.8643, 0.8476], ["C", "2i", 0.0407, 0.1533, 0.2489], ["C", "2i", 0.0458, 0.7895, 0.9952], ["C", "2i", 0.1122, 0.4521, 0.7532], ["C", "2i", 0.113, 0.0281, 0.3843], ["C", "2i", 0.1656, 0.4131, 0.9238], ["C", "2i", 0.1582, 0.3154, 0.2948], ["C", "2i", 0.18, 0.5504, 0.681], ["C", "2i", 0.2045, 0.6862, 0.5516], ["C", "2i", 0.225, 0.5027, 0.8413], ["C", "2i", 0.2193, 0.9891, 0.8873], ["C", "2i", 0.2242, 0.1914, 0.4293], ["C", "2i", 0.2499, 0.3352, 0.3843], ["C", "2i", 0.3469, 0.6964, 0.6939], ["C", "2i", 0.397, 0.6455, 0.852], ["C", "2i", 0.4205, 0.1161, 0.7542], ["C", "2i", 0.3978, 0.6614, 0.1592], ["C", "2i", 0.4607, 0.7465, 0.7782], ["H", "2i", 0.0226, 0.6559, 0.2543], ["H", "2i", 0.0609, 0.1174, 0.7413], ["H", "2i", 0.0976, 0.9163, 0.4187], ["H", "2i", 0.119, 0.765, 0.5562], ["H", "2i", 0.1776, 0.4279, 0.2605], ["H", "2i", 0.2648, 0.4575, 0.9873], ["H", "2i", 0.241, 0.6603, 0.478], ["H", "2i", 0.3426, 0.4611, 0.4183], ["H", "2i", 0.283, 0.5397, 0.1367], ["H", "2i", 0.3518, 0.0146, 0.6962], ["H", "2i", 0.4079, 0.142, 0.2139], ["H", "2i", 0.4791, 0.6791, 0.9206], ["O", "2i", 0.1038, 0.5289, 0.5889], ["O", "2i", 0.375, 0.7738, 0.6126], ["N", "2i", -0.0038, 0.7134, 0.077], ["N", "2i", 0.0442, 0.2487, 0.0904], ["N", "2i", 0.3611, 0.1149, 0.8452], ["N", "2i", 0.4289, 0.7435, 0.2511], ["N", "2i", 0.48, 0.2589, 0.902], ["S", "2i", 0.2586, 0.966, 0.0054], ["Cl", "2i", 0.3339, 0.2178, 0.5431]], "relaxed_in": "r²SCAN+rVV10", "starting_structure": "a measured one from the Crystallography Open Database"}, "ground_state": {"method": "r²SCAN+rVV10", "program": "our DFT code", "energy_above_hull_meV_per_atom": 327, "magnetic_order": "none"}, "notes_on_the_results": {"notes": ["What a shell has below the lowest energy that is counted, as in the 2s bands of N, O and F, is left out, so its count can be short. That limit may run through a band here, so the marks and centres of C 2p and H 1s may depend on it.", "The remaining notes are on the crystal's structure and ground state.", "Its volume ends 8% smaller than in the measured structure from which it began. The calculation leaves out thermal and zero-point expansion.", "In our tests on crystals of molecules, so narrow a gap in r²SCAN+rVV10 was typically 25 to 40% narrower than HSE06's, which may itself be too narrow."]}, "run_times": {"this_property": ["Our DFT code, r²SCAN+rVV10 single point with density of states (80 atoms, 48 k-points, 224-point k-mesh for the density of states): 3.8 min on 16 vCPUs (AMD EPYC)."]}}